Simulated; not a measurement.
{"formula": "BaBr2·2H2O", "space_group": "C2/c", "property": "spin–orbit splittings at the band edges", "method": {"name": "r²SCAN with spin–orbit coupling", "program": "dft", "known_error": "In our tests on 11 semiconductors with no atom heavier than tellurium, r²SCAN's split-off energies were typically 5% under the measured ones (in Carrier and Wei, arXiv:cond-mat/0403409), while its gaps are usually too narrow, and its spin splittings have had only one test against measurement (Sakano et al., arXiv:1205.3005)."}, "notes": ["The bands, and so the gap, were made self-consistent with spin–orbit coupling, with no atom moved.", "The crystal has an inversion, which with time reversal keeps every level twofold, so no band's spins are split.", "The remaining notes are on the crystal's structure and ground state.", "The gap in r²SCAN is typically 20 to 30% too narrow, by our tests."], "values": {"r²SCAN_gap_without_the_coupling_eV": 5.16, "r²SCAN_gap_with_the_coupling_eV": 5.01, "valence_top_at": "Γ", "conduction_bottom_at": "Γ", "valence_spin_splitting_meV": 0, "valence_spin_splitting_coefficient_α_eV_Å": 0, "conduction_spin_splitting_meV": 0, "conduction_spin_splitting_coefficient_α_eV_Å": 0}, "structure": {"cell": {"a": 10.496, "b": 7.165, "c": 8.381, "beta": 113.53}, "sites": [["Ba", "4e", 0, 0.1023, 0.25], ["O", "8f", 0.0073, 0.2387, 0.9408], ["H", "8f", 0.073, 0.3136, 0.6306], ["H", "8f", 0.0869, 0.3154, 0.95], ["Br", "8f", 0.2172, 0.4758, 0.3519]], "relaxed_in": "r²SCAN", "starting_structure": "a calculated one from the Materials Project"}, "ground_state": {"method": "r²SCAN", "program": "dft", "energy_above_hull_meV_per_atom": 0, "magnetic_order": "none"}, "notes_on_the_results": {"notes": ["Without the coupling, neither edge is a threefold level that lies clear of the other bands, so no split-off energy is given."]}, "run_times": {"this_property": ["r²SCAN+SOC single point with band energies (18 atoms, 45 k-points, with a search for the band edges over many further k-points): 22 s on 16 vCPUs (AMD EPYC)."]}}